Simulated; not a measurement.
{"formula": "CaTe", "space_group": "Fm-3m", "property": "spin–orbit splittings at the band edges", "method": {"name": "r²SCAN with spin–orbit coupling", "program": "dft", "known_error": "In our tests on 11 semiconductors with no atom heavier than tellurium, r²SCAN's split-off energies were typically 5% under the measured ones (in Carrier and Wei, arXiv:cond-mat/0403409), while its gaps are usually too narrow, and its spin splittings have had only one test against measurement (Sakano et al., arXiv:1205.3005)."}, "notes": ["The bands, and so the gap, were made self-consistent with spin–orbit coupling, with no atom moved.", "The crystal has an inversion, which with time reversal keeps every level twofold, so no band's spins are split.", "The remaining notes are on the crystal's structure and ground state.", "The gap in r²SCAN+rVV10 is typically 20 to 30% too narrow, by our tests.", "With spin–orbit coupling a gap in r²SCAN+rVV10 is usually too narrow, so it needn't be nearer the real one than the gap without."], "caution": "The crystal's structure or ground state is in some doubt; see the notes after the results.", "values": {"r²SCAN_gap_without_the_coupling_eV": 1.92, "r²SCAN_gap_with_the_coupling_eV": 1.64, "valence_top_at": "Γ", "conduction_bottom_at": "X", "valence_split_off_energy_eV": 0.88, "valence_spin_splitting_meV": 0, "valence_spin_splitting_coefficient_α_eV_Å": 0, "conduction_spin_splitting_meV": 0, "conduction_spin_splitting_coefficient_α_eV_Å": 0}, "measured": ["Measured: optical gap 4.1 eV."], "structure": {"cell": {"a": 6.348}, "sites": [["Ca", "4a", 0, 0, 0], ["Te", "4b", 0.5, 0.5, 0.5]], "relaxed_in": "r²SCAN+rVV10", "starting_structure": "a measured one from the Crystallography Open Database"}, "ground_state": {"method": "r²SCAN+rVV10", "program": "dft", "energy_above_hull_meV_per_atom": 0, "magnetic_order": "none"}, "notes_on_the_results": {"notes": ["Without the coupling, the valence edge at Γ is a threefold level. With it, the edge there is fourfold, counting spins, and a twofold level lies 878 meV lower, which is the split-off energy.", "Without the coupling, the conduction edge isn't a threefold level that lies clear of the other bands, so it gets no split-off energy.", "The remaining notes are on the crystal's structure and ground state.", "Learned potentials relaxed some other structures of this formula and put them higher, and DFT didn't calculate them, so one may still be lower."]}, "run_times": {"this_property": ["r²SCAN single point, 2 runs (2 atoms): 1 s (5×5×5 k-mesh) and 1 s (9×9×9 k-mesh) on 4 vCPUs (AMD EPYC).", "r²SCAN single point with band energies, 4 runs (2 atoms, 5×5×5 k-mesh): from 1 s (bands at 48 k-points) to 2 s (bands at 4 k-points) on 4 vCPUs (AMD EPYC), summing to 5 s.", "r²SCAN+SOC single point with band energies (2 atoms, 5×5×5 k-mesh, with a search for the band edges): 12 s on 4 vCPUs (Intel Xeon).", "Together these used 76 vCPU-seconds."]}}